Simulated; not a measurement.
{"formula": "La4CoInBi", "space_group": "Cmcm", "property": "electric field gradients and quadrupole couplings", "method": {"name": "r²SCAN", "program": "dft", "known_error": "In our tests on 74 crystals, 83 quadrupole couplings of various elements lay typically 10% from the measured ones, and within 25% four times in five, though small ones can be far off."}, "notes": ["The gradients are for atoms at rest. Vzz is the tensor's principal value of largest size. A coupling is the size of eQVzz/h, for the isotope's tabulated quadrupole moment Q (Stone, IAEA, INDC(NDS)-0833, 2021, and for Bi arXiv:2503.19488). A site's number counts its element's sites in the structure's order. The gradients are calculated with harder PAW data than usual, which can change the gradients at elements other than Bi by about a tenth.", "Spin–orbit coupling is left out, which can move the gradients at and beside In and Bi. In our tests it moved some heavy elements' by next to nothing, and Bi's in Bi₂Se₃ by over half.", "At La1, La2, La3 and Co, a coarser mesh of k-points may change the gradient by up to a quarter, or by 0.04 × 10²¹ V/m² where it is small.", "The remaining notes are on the crystal's structure and ground state.", "r²SCAN puts the magnetic metals Cr, Fe and Co too low in energy beside many of their compounds, so one that has been made can seem unstable, most of all where that element is among its competing phases."], "caution": "Some of these results are doubtful; see the notes after them.", "values": {"sites": {"La1": {"Vzz_1e21_V_per_m2": -6.81, "asymmetry": 0.58, "isotope": "139La", "quadrupole_coupling_size_MHz": 33.9, "highest_NQR_line_MHz": 7.02}, "La2": {"Vzz_1e21_V_per_m2": -8.6, "asymmetry": 0.62, "isotope": "139La", "quadrupole_coupling_size_MHz": 42.8, "highest_NQR_line_MHz": 8.8}, "La3": {"Vzz_1e21_V_per_m2": 27.6, "asymmetry": 0.57, "isotope": "139La", "quadrupole_coupling_size_MHz": 138, "highest_NQR_line_MHz": 28.5}, "Co": {"Vzz_1e21_V_per_m2": -12.5, "asymmetry": 0.01, "isotope": "59Co", "quadrupole_coupling_size_MHz": 127, "highest_NQR_line_MHz": 27.2}, "In": {"Vzz_1e21_V_per_m2": null}, "Bi": {"Vzz_1e21_V_per_m2": -9.8, "asymmetry": 0.2, "Vzz_axis": "along b (towards a neighbouring La)", "isotope": "209Bi", "quadrupole_coupling_size_MHz": 100.0, "highest_NQR_line_MHz": 16.6}}}, "structure": {"cell": {"a": 7.122, "b": 17.791, "c": 7.107}, "sites": [["La", "4c", 0, 0.0743, 0.25], ["La", "4c", 0, 0.4208, 0.25], ["La", "8d", 0.25, 0.25, 0], ["Co", "4c", 0, 0.2489, 0.25], ["In", "4c", 0, 0.8893, 0.25], ["Bi", "4c", 0, 0.6078, 0.25]], "relaxed_in": "r²SCAN", "starting_structure": "a calculated one from the Alexandria database"}, "ground_state": {"method": "r²SCAN", "program": "dft", "energy_above_hull_meV_per_atom": 44, "magnetic_order": "none"}, "notes_on_the_results": {"notes": ["In 10²¹ V/m², Vzz comes out as −1.12 (asymmetry 0.78) at In. That isn't given as a value, since it changes much with the k-points.", "By Löwdin's projections, Bi's p orbital along the axis of Vzz holds 1.30 electrons, and the two across it 1.29 each on average. These counts move charge from anions to cations, so they compare only between sites with like neighbours, and to about 0.03 electron. In our tests an imbalance of under 0.2 electron followed the gradient poorly."]}, "run_times": {"this_property": ["r²SCAN single point with electric field gradients, 2 runs (14 atoms, 800 eV cutoff): 49 s (200 k-points) and 95 s (480 k-points) on 16 vCPUs (AMD EPYC).", "r²SCAN single point (14 atoms, 200 k-points): 25 s on 16 vCPUs (AMD EPYC).", "Together these used 45 vCPU-minutes."]}}